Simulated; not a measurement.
{"formula": "Y3IrO6", "space_group": "R-3", "property": "point defect", "of": {"defect": "interstitial O"}, "method": {"name": "DD-RSH-CAM supercell at one k-point, with the atoms held where r²SCAN left them after a search in PBEsol, and corrected for its size", "program": "VASP 6.6.1, with our DFT code for the band gap and the permittivities, and pydefect 0.10.1 for the correction", "known_error": "This sort of defect wasn't checked systematically, but donors' levels deeper than 0.1 eV were 0.4 eV from measured ones on average, and anion vacancies' 0.2 eV."}, "notes": ["Charges from 0 to −2 were calculated, in a supercell of 60 atoms whose images lie 9.7 Å apart. There, at one mean-value k-point, away from Γ, VASP relaxed nine defect structures with PBEsol, and then, with r²SCAN, the best at each charge that the defect held. A relaxation stops, often at its first step in the second functional, once it is predicted to gain under 4 meV more in the first or 8 meV in the second, and that gain is counted. One that runs out of steps may have up to 50 meV left. The size correction (after Kumagai and Oba) uses a static permittivity of 13.2 to 13.6 by axis.", "Each charge's spin was chosen at a k-point that splits degenerate levels, and in PBEsol unless another came close there, so a higher one may be the true one. Only its likeliest places were calculated, so a lower one may have been missed. Only the nearest neighbours are listed, so longer bonds may be left out.", "The remaining notes are on the crystal's structure and ground state.", "In our tests on compounds of Rh, Ir, Pd, Pt or Au with oxygen or a halogen, the gap in r²SCAN was typically 30 to 50% narrower than HSE06's, which may itself be too wide.", "With spin–orbit coupling a gap in r²SCAN is usually too narrow, so it needn't be nearer the real one than the gap without."], "caution": "Some of these results are doubtful; see the notes after them.", "structure": {"cell": {"a": 9.669, "c": 9.996}, "sites": [["Y", "18f", 0.0464, 0.267, 0.1865], ["Ir", "3a", 0, 0, 0], ["Ir", "3b", 0, 0, 0.5], ["O", "18f", 0.0305, 0.197, 0.8939], ["O", "18f", 0.0366, 0.2094, 0.4017]], "relaxed_in": "r²SCAN", "starting_structure": "a calculated one from the Alexandria database"}, "values": {"host_band_gap_eV": 5.28, "stable_charges": [0, -1, -2], "further_charges_may_be_stable": true, "transition_levels": [{"charges": "0/-1", "above_valence_band_eV": 1.54, "below_conduction_band_eV": 3.74}, {"charges": "-1/-2", "above_valence_band_eV": 1.68, "below_conduction_band_eV": 3.6}]}, "ground_state": {"method": "r²SCAN", "program": "our DFT code", "energy_above_hull_meV_per_atom": 78, "magnetic_order": "none"}, "notes_on_the_results": {"notes": ["VASP then ran DD-RSH-CAM on three of the defect's structures and on the perfect cell, with the atoms held. Those are the states that were stable in r²SCAN or might become so, and the hybrid hasn't tested any other charge. The valence-band top is the perfect cell's highest level, moved by r²SCAN's step from its k-point to the true top, and the gap of 5.3 eV is DD-RSH-CAM's by our DFT code. These values leave out spin–orbit coupling, which narrows the ground state's gap by 0.21 eV. DD-RSH-CAM's share of exact exchange falls from 100% at short range to 22% at long range, which is the inverse of the crystal's electronic permittivity, and is half way between at 0.3 Å. Where a band edge is made of d levels whose shell isn't full, DD-RSH-CAM's gap can be far too wide: by 1 to 3 eV in the monoxides from MnO to NiO (Liu et al., 2020, J. Phys.: Condens. Matter 32, 015502). In our tests it is 0.7 eV too wide in TiO₂, whose shell is empty, and in LiCoO₂, whose cobalt has no moment, it is 6.5 eV where HSE06 gives 4.2.", "As the Fermi level rises through the gap, the defect's charge goes from 0 to −1, then −2. (0/−1) lies 1.54 eV above the valence-band top and 3.74 eV below the conduction-band bottom. (−1/−2) lies 1.68 eV above the valence-band top and 3.60 eV below the conduction-band bottom. No positive state was found to be stable in the gap.", "Counting from the valence-band top, the study from r²SCAN's energies, in HSE06's gap of 3.9 eV, has (0/−1) at 1.10 eV; (−1/−2) at 1.29 eV. That puts (0/−1) 2.75 eV and (−1/−2) 2.56 eV below HSE06's conduction-band bottom.", "At a charge of −2, it has 4 Y at 2.25 to 2.30 Å and 5 O at 2.47 to 2.62 Å. At a charge of −1, with one unpaired electron and 91% of the atoms' spin on one Ir and one O, it has 3 Y at 2.25 Å, 1 Ir at 2.39 Å and 6 O at 2.50 to 2.67 Å. At a charge of 0, it has 1 Ir at 2.03 Å, 3 Y at 2.38 Å and 3 O at 2.41 Å.", "At a charge of 0, DD-RSH-CAM leaves a force of 0.9 eV/Å, net of any in the perfect cell, on an atom, so that state might gain up to some tenths of an eV by relaxing.", "No run was made at a positive charge, since the search stops where PBEsol shows no level of the defect's own for more holes, so such a state isn't ruled out.", "The charge −1 is stable by only 0.07 eV, which is within this method's error, so it may not be stable at all."]}, "run_times": {"this_property": ["Our DFT code, r²SCAN DFPT permittivity and Born charges with their ground state (20 atoms, 54 k-points, further k-points of its own for the field's response): 19 s on 16 vCPUs (AMD EPYC).", "Our DFT code, RPA@r²SCAN dielectric matrix at one q-point with its ground state (20 atoms, 4 k-points, 1,125 empty bands, 150 eV screening cutoff): 30 s on 16 vCPUs (Intel Xeon).", "Our DFT code, DD-RSH-CAM single point (20 atoms, 54 k-points): 95 s on 16 vCPUs (Intel Xeon Platinum 8488C).", "Our DFT code, DD-RSH-CAM's screened stand-in single point with band energies (20 atoms, 54 k-points, bands at 1 k-point): 1.9 min on 16 vCPUs (AMD EPYC).", "Our DFT code, r²SCAN single point (20 atoms, 54 k-points): 11 s on 4 vCPUs (Intel Xeon 6975P-C).", "Our DFT code, HSE06 single point with band energies (20 atoms, 54 k-points, bands at 1 k-point): 72 s on 16 vCPUs (AMD EPYC).", "Our DFT code, r²SCAN single point with band energies (20 atoms, 81 k-points, bands at 4 k-points): 7 s on 4 vCPUs (AMD EPYC).", "Our DFT code, r²SCAN DFPT Γ-point phonons, permittivity and Born charges with their ground state (20 atoms, 54 k-points, further k-points of its own for the field's response): 2.7 min on 4 vCPUs (Intel Xeon 6975P-C).", "pydefect, finite-size charge corrections, 8 runs: 2 to 3 s each on 4 vCPUs, summing to 17 s.", "Its runs, timed or not, include those on the perfect crystal, and the semilocal search for the defect's structures."]}}